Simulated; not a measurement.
{"formula": "PtAg2Au4", "space_group": "C2/m", "property": "orbital make-up of the electronic states", "method": {"name": "r²SCAN, with Löwdin's projections of the states", "program": "our DFT code", "known_error": "In our tests on 61 crystals, our DFT code and VASP agreed within 0.05 eV on a centre and 1 point on a share nine times in ten, but another choice of orbitals often changes a share by 10 to 60% of itself, and typically moves a centre by 0.1 eV, or by 0.3 for an early metal's d and 0.7 for a metal's p."}, "notes": ["Our DFT code projects the states on free atoms' orbitals, made orthogonal by Löwdin's method, and our own script averages over energy, so counts and shares are approximate.", "A shell's centre is the mean energy of the middle 80% of its filled states, over all its element's atoms, and its marks are the means around their 10% and 90% points. Its count includes its share of the bonds, so a formally empty shell has one too.", "Energies are from the Fermi level, and states are counted down to −12 eV. A shell may have gaps between its marks, so its centre is a mean and needn't be a level. Weight in a distant band can pull a mark far out, and the centre too.", "Densities of states are of both spins, and are converged to about 5%, except beside narrow peaks and in dips. Those at the Fermi level are averaged over about 0.1 eV, so beside a steep edge they take in its tail.", "These states are calculated without spin–orbit coupling, which would split Au 5d and Pt 5d."], "caution": "Some of these results are doubtful; see the notes after them.", "structure": {"cell": {"a": 14.3, "b": 2.813, "c": 6.91, "beta": 117.25}, "sites": [["Pt", "2a", 0, 0, 0], ["Ag", "4i", 0.2218, 0, 0.1674], ["Au", "4i", 0.0861, 0, 0.7168], ["Au", "4i", 0.3797, 0, 0.6134]], "relaxed_in": "r²SCAN", "starting_structure": "a calculated one from the Alexandria database"}, "values": {"filled_shells": {"Pt 5d": {"electrons_per_atom": 9.2, "centre_eV": -2.46, "lower_mark_eV": -5.4, "upper_mark_eV": -0.8}, "Ag 4d": {"electrons_per_atom": 9.9, "centre_eV": -4.46, "lower_mark_eV": -5.9, "upper_mark_eV": -2.7}, "Au 5d": {"electrons_per_atom": 9.8, "centre_eV": -4.19, "lower_mark_eV": -6.1, "upper_mark_eV": -2.2}}, "states_at_the_fermi_level_per_eV_per_atom": 0.3, "mean_states_per_eV_per_atom_in_ranges_from_the_fermi_level": {"−1.5 to 0 eV": 0.61, "−0.3 to 0 eV": 0.3, "0 to 0.3 eV": 0.31, "0 to 1.5 eV": 0.28}, "shares_at_the_fermi_level_percent": {"Pt 5d": 23, "Au 5d": 18, "Ag 4d": 4, "the rest": 56}, "states_at_the_fermi_level_per_eV_per_atom_of_its_element": {"Pt 5d": 0.48, "Ag 4d": 0.038, "Au 5d": 0.093}}, "ground_state": {"method": "r²SCAN", "program": "our DFT code", "energy_above_hull_meV_per_atom": 78, "magnetic_order": "none"}, "notes_on_the_results": {"notes": ["Within 1.5 eV of the Fermi level the density of states, per eV and atom and averaged over about 0.1 eV, is highest (1.34) at the lower end of that range. Within 1.5 eV of the Fermi level it is lowest (0.25) at the upper end of that range.", "The rest of the states lies in shells that aren't named, such as most elements' outer s, or in no orbital, as between the atoms. At the Fermi level it is so large that the named shells are a poor description. Most metals' empty p shells aren't projected on, so their neighbours' counts and shares take in part of that weight."]}, "run_times": {"this_property": ["Our DFT code, r²SCAN single point with density of states (7 atoms, 1,014 k-points, 6,336-point k-mesh for the density of states): 43 s on 16 vCPUs (AMD EPYC)."]}}